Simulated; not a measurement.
{"material": "amorphous SiO₂/largely crystalline HfO₂ with an oxide layer of 50% Al and 50% Ta", "family": "dipole layers between amorphous silica and largely crystalline hafnia", "design": {"dopant": "Ta", "codopant": "Al", "share": 50}, "added_cations_1e14_per_cm2": {"Al": 3.63, "Ta": 3.63}, "method": "Learned potentials made this structure. NEP89 quenched the two films, and PET-MAD relaxed them, and then, with every mass set to 25 u, melted the middle of the stack at 5000 K, held it at 3200 K for 4.5 ps, cooled it to 1400 K in 9 ps and then to 100 K, and relaxed it. r²SCAN at 500 eV (PAW, Γ point, dipole correction) then relaxed it for up to 12 steps, towards 0.12 eV/Å. Atoms tagged 0 stayed where the potentials put them, and those tagged 2 moved as one body. The undoped stacks' and crystalline oxides' values were calculated beforehand in the DFT code, with the same PAW files. A threshold shift is the vacuum step of a blank, which is the same stack with a layer of HfO₂, less this stack's.", "check_against_measurements": "This method missed its check: for six elements, differences between mean shifts were 0.32 V off, where 0.25 was allowed and predicting no change gives 0.44. That supports a large change's direction, and not its size. The other quantities are unchecked. Measured with Al alone, in other stacks: +40 mV for each 10¹⁴/cm² (Suarez-Segovia et al., IEEE Electron Device Letters), and +0.12 V for 0.56 nm of its oxide (Zheng et al., IEEE Transactions on Electron Devices, 2022).", "limits": "There is no silicon channel, gate metal or fixed charge, and the layer was put at the interface by hand. The potentials have no explicit long-range electrostatics. PET-MAD's energies favour large dipoles more than r²SCAN's do, so it probably exaggerates differences between layers. The slab's free faces can set its gap. The melt's height is fixed by an assumed volume for each oxide, which the added thickness mostly repeats.", "note": "This is one small glass. Its step scatters from glass to glass by 0.6 to 1.2 V, depending on the layer, so only the mean of many is a prediction. A state's shares are as the DFT code divides it among the atoms, and another division would give other shares.", "zero_of_the_shifts": "The blank only adds HfO₂ to HfO₂, which should shift nothing, yet its vacuum step lies 0.26 ± 0.05 V from that of the stack with no layer, for an unknown cause. So the zero of these shifts is unsure by about that much, and those from the blank were mostly more negative than the measured ones.", "threshold_shift_of_all_cells_V": {"mean": 0.101, "standard_error": 0.066, "cells": 125, "mean_from_the_stack_with_no_layer": 0.368}, "r2SCAN": {"vacuum_step_hafnia_less_silica_eV": -0.999, "slab_gap_eV": 3.904, "highest_filled_state_shares": {"O": 0.93, "Si": 0.0, "Hf": 0.06, "Al": 0.0, "Ta": 0.0}, "lowest_empty_state_shares": {"O": 0.46, "Si": 0.0, "Hf": 0.54, "Al": 0.0, "Ta": 0.0}, "threshold_shift_V": -0.676, "largest_force_left_eV_per_angstrom": 0.106, "dopants": {"Al": {"effective_coordination_number": 4.33, "oxygen_bond_angstrom": 1.802, "share_of_its_oxygens_on_Si": 0.2, "share_of_its_oxygens_on_Hf": 0.73}, "Ta": {"effective_coordination_number": 4.78, "oxygen_bond_angstrom": 1.914, "share_of_its_oxygens_on_Si": 0.56, "share_of_its_oxygens_on_Hf": 0.33}}, "Si_O_Si_bridges": 40, "oxygens_on_one_Si": 16, "O_O_bonds": 0}, "structure_from_the_learned_potentials": {"cell_angstrom": [10.5, 10.5, 29.0], "elements": "O O O Si O O O Si Si Si O O O O Si O O O O O O O O O O Si Si O O O Si Si O Si O O Si O O O Si Si Si O Si O O Si O O O O O O O O Si O Si O O Si Si O Si O Si Si O Si O O O Hf O O Hf O O Hf O O O Hf O O Hf Hf Hf O O Hf Hf O O O Hf Hf O O O O O O O Hf O Hf Hf Hf O O O O O O O Hf O O Hf O O Hf O Hf O O O Hf Hf O Hf O O O O O O O O Hf Hf O O O Al O O Al O O O O Al O O O O Ta O Al Ta Ta O O Ta O", "tags": "100111011010110110000010100110101110001000001010011100100010110000110111221221111112122221112211212222122111121212221111221121111111212112222121111111111111111111111111", "positions_angstrom": [[7.723, 8.856, 11.805], [8.244, 7.063, 5.055], [1.873, 1.411, 6.874], [9.923, 1.098, 11.232], [0.14, 2.404, 11.867], [2.18, 6.311, 10.153], [1.326, 9.439, 7.144], [6.57, 4.676, 10.655], [8.577, 2.378, 8.872], [7.905, 9.722, 8.351], [3.101, 1.484, 14.887], [9.821, 8.393, 6.334], [5.242, 8.36, 11.574], [0.62, 0.216, 10.644], [4.308, 3.884, 6.264], [10.02, 5.218, 15.446], [7.243, 5.529, 9.377], [9.495, 9.501, 8.68], [7.973, 9.884, 5.14], [5.726, 4.216, 5.54], [7.394, 2.097, 5.408], [3.8, 10.243, 7.369], [7.516, 9.817, 14.217], [7.485, 3.846, 7.457], [6.115, 5.872, 11.65], [7.238, 3.66, 5.844], [0.405, 1.994, 6.624], [8.798, 1.358, 10.095], [6.653, 2.367, 8.996], [1.698, 5.361, 7.61], [1.874, 6.926, 11.657], [2.68, 9.256, 7.991], [5.161, 3.942, 10.262], [1.962, 9.911, 10.953], [9.157, 0.378, 12.44], [7.784, 0.582, 7.47], [1.443, 4.853, 6.08], [3.001, 4.612, 5.569], [1.155, 0.425, 17.292], [8.394, 4.509, 5.065], [8.338, 4.94, 8.315], [3.43, 1.327, 7.264], [1.965, 6.646, 8.55], [0.536, 7.417, 8.607], [6.391, 9.416, 11.081], [4.382, 4.26, 7.868], [9.093, 3.891, 9.281], [0.031, 8.687, 7.736], [7.431, 8.528, 7.312], [2.631, 9.64, 9.532], [1.536, 8.499, 11.583], [5.741, 0.346, 11.502], [0.649, 3.451, 5.987], [0.347, 5.81, 5.277], [6.837, 9.609, 9.534], [4.195, 2.248, 6.177], [9.213, 5.822, 5.592], [9.158, 5.789, 7.219], [4.465, 0.616, 12.459], [9.852, 1.128, 5.744], [0.759, 6.295, 12.649], [2.507, 7.402, 16.266], [8.248, 0.815, 5.916], [3.086, 7.684, 7.931], [8.273, 8.459, 5.897], [10.147, 2.132, 8.019], [0.286, 2.585, 13.472], [5.075, 3.031, 8.918], [3.798, 1.894, 8.736], [8.555, 9.513, 13.029], [9.34, 10.124, 16.369], [3.218, 6.78, 12.549], [9.171, 1.168, 21.669], [5.248, 10.004, 22.37], [9.208, 1.16, 18.531], [3.974, 2.862, 23.567], [5.447, 6.325, 22.057], [0.441, 1.232, 14.322], [9.53, 7.914, 21.191], [2.594, 0.456, 18.777], [8.69, 5.926, 13.221], [0.429, 2.794, 20.034], [5.606, 9.743, 16.383], [2.867, 7.887, 23.314], [8.511, 4.403, 17.252], [1.079, 4.538, 21.874], [5.341, 2.792, 22.027], [7.801, 1.125, 23.205], [0.41, 6.534, 21.857], [8.118, 6.116, 18.836], [6.986, 8.551, 17.911], [7.556, 1.027, 19.763], [2.627, 4.54, 23.176], [3.428, 9.842, 23.762], [9.08, 4.121, 21.518], [7.233, 6.896, 21.107], [0.009, 2.736, 22.134], [10.169, 9.889, 18.322], [6.046, 8.273, 22.859], [6.896, 6.112, 23.554], [3.833, 4.445, 21.531], [6.362, 4.51, 21.65], [2.37, 7.515, 17.877], [8.761, 9.646, 23.167], [1.173, 8.482, 22.404], [5.397, 5.266, 15.568], [8.868, 9.847, 19.972], [9.629, 6.141, 17.307], [9.616, 3.131, 18.461], [8.022, 7.746, 22.728], [2.887, 8.97, 15.766], [9.17, 2.795, 23.686], [3.019, 0.216, 11.856], [1.496, 2.87, 23.739], [1.598, 6.296, 23.618], [1.151, 0.879, 22.198], [5.375, 3.088, 19.765], [7.943, 7.995, 19.599], [8.645, 7.303, 15.807], [5.14, 6.298, 19.832], [10.258, 9.975, 21.605], [3.901, 7.915, 21.655], [6.357, 9.46, 20.223], [4.34, 3.111, 18.03], [6.185, 0.182, 23.945], [1.874, 4.282, 19.774], [9.718, 7.966, 18.312], [3.965, 9.364, 18.974], [5.813, 4.613, 17.562], [3.452, 7.318, 19.526], [7.686, 9.011, 15.991], [7.88, 3.073, 19.492], [7.933, 4.438, 23.052], [4.232, 3.544, 15.881], [6.464, 1.063, 21.64], [1.878, 6.384, 20.362], [1.064, 10.001, 19.812], [6.695, 2.877, 23.535], [9.326, 6.171, 23.064], [3.851, 1.065, 21.691], [4.052, 6.153, 23.576], [6.658, 4.766, 19.38], [2.726, 1.261, 23.338], [2.804, 2.343, 19.261], [3.856, 1.056, 17.274], [1.654, 3.5, 13.713], [8.006, 4.318, 13.192], [3.756, 6.423, 15.956], [7.215, 4.256, 14.824], [8.885, 3.827, 15.6], [9.714, 8.521, 13.58], [4.418, 2.219, 12.766], [6.285, 0.857, 18.359], [4.682, 10.266, 13.833], [5.682, 9.706, 18.434], [9.874, 2.532, 16.442], [7.497, 3.798, 11.628], [1.036, 7.14, 15.623], [3.251, 4.722, 18.456], [4.018, 10.42, 15.613], [0.373, 4.865, 18.457], [10.496, 0.967, 15.953], [3.481, 3.173, 14.112], [10.085, 6.713, 14.122], [9.345, 3.283, 13.875], [4.536, 4.823, 13.728], [5.062, 6.854, 12.757], [5.884, 7.014, 14.412]]}, "structure_after_r2SCAN": {"cell_angstrom": [10.5, 10.5, 29.0], "elements": "O O O Si O O O Si Si Si O O O O Si O O O O O O O O O O Si Si O O O Si Si O Si O O Si O O O Si Si Si O Si O O Si O O O O O O O O Si O Si O O Si Si O Si O Si Si O Si O O O Hf O O Hf O O Hf O O O Hf O O Hf Hf Hf O O Hf Hf O O O Hf Hf O O O O O O O Hf O Hf Hf Hf O O O O O O O Hf O O Hf O O Hf O Hf O O O Hf Hf O Hf O O O O O O O O Hf Hf O O O Al O O Al O O O O Al O O O O Ta O Al Ta Ta O O Ta O", "tags": "100111011010110110000010100110101110001000001010011100100010110000110111221221111112122221112211212222122111121212221111221121111111212112222121111111111111111111111111", "positions_angstrom": [[7.785, 9.181, 11.773], [8.244, 7.063, 5.055], [1.873, 1.411, 6.874], [9.952, 1.323, 11.264], [0.134, 2.682, 11.829], [2.175, 6.391, 10.171], [1.326, 9.439, 7.144], [6.541, 4.827, 10.634], [8.566, 2.389, 8.856], [7.905, 9.722, 8.351], [3.103, 1.853, 14.849], [9.821, 8.393, 6.334], [5.278, 8.604, 11.608], [0.65, 0.424, 10.706], [4.308, 3.884, 6.264], [10.034, 5.638, 15.509], [7.25, 5.591, 9.329], [9.495, 9.501, 8.68], [7.973, 9.884, 5.14], [5.726, 4.216, 5.54], [7.394, 2.097, 5.408], [3.8, 10.243, 7.369], [7.505, 10.093, 14.193], [7.485, 3.846, 7.457], [6.018, 6.092, 11.491], [7.238, 3.66, 5.844], [0.405, 1.994, 6.624], [8.808, 1.429, 10.12], [6.635, 2.343, 8.957], [1.698, 5.361, 7.61], [1.876, 7.089, 11.644], [2.68, 9.256, 7.991], [5.201, 3.978, 10.237], [1.978, 10.071, 10.937], [9.194, 0.699, 12.529], [7.784, 0.582, 7.47], [1.443, 4.853, 6.08], [3.001, 4.612, 5.569], [1.116, 0.849, 17.292], [8.394, 4.509, 5.065], [8.338, 4.94, 8.315], [3.43, 1.327, 7.264], [1.965, 6.646, 8.55], [0.536, 7.417, 8.607], [6.406, 9.648, 11.076], [4.382, 4.26, 7.868], [9.086, 3.898, 9.278], [0.031, 8.687, 7.736], [7.431, 8.528, 7.312], [2.583, 9.72, 9.505], [1.536, 8.662, 11.559], [5.76, 0.593, 11.458], [0.649, 3.451, 5.987], [0.347, 5.81, 5.277], [6.809, 9.686, 9.508], [4.195, 2.248, 6.177], [9.213, 5.822, 5.592], [9.158, 5.789, 7.219], [4.479, 0.882, 12.41], [9.852, 1.128, 5.744], [0.735, 6.481, 12.614], [2.56, 7.764, 16.179], [8.248, 0.815, 5.916], [3.086, 7.684, 7.931], [8.273, 8.459, 5.897], [10.147, 2.132, 8.019], [0.315, 2.94, 13.422], [5.087, 3.031, 8.918], [3.798, 1.894, 8.736], [8.575, 9.81, 13.03], [9.312, 10.57, 16.361], [3.223, 7.008, 12.534], [9.09, 1.653, 21.664], [5.167, 10.489, 22.365], [9.144, 1.616, 18.526], [3.893, 3.347, 23.563], [5.366, 6.81, 22.052], [0.474, 1.626, 14.327], [9.448, 8.401, 21.193], [2.542, 0.898, 18.764], [8.682, 6.27, 13.231], [0.378, 3.256, 20.042], [5.634, 10.224, 16.365], [2.786, 8.372, 23.309], [8.466, 4.816, 17.244], [0.998, 5.023, 21.87], [5.26, 3.277, 22.022], [7.72, 1.61, 23.201], [0.329, 7.019, 21.852], [8.018, 6.561, 18.831], [6.918, 8.981, 17.904], [7.481, 1.488, 19.763], [2.546, 5.026, 23.172], [3.347, 10.327, 23.758], [8.997, 4.612, 21.513], [7.152, 7.385, 21.104], [-0.072, 3.221, 22.129], [10.107, 10.347, 18.332], [5.966, 8.758, 22.854], [6.815, 6.597, 23.55], [3.753, 4.93, 21.527], [6.281, 4.995, 21.645], [2.355, 7.851, 17.79], [8.68, 10.131, 23.163], [1.092, 8.967, 22.4], [5.435, 5.593, 15.544], [8.798, 10.314, 19.964], [9.533, 6.564, 17.354], [9.558, 3.572, 18.472], [7.941, 8.231, 22.724], [2.923, 9.357, 15.769], [9.089, 3.28, 23.682], [3.071, 0.381, 11.793], [1.415, 3.356, 23.735], [1.517, 6.781, 23.613], [1.07, 1.364, 22.194], [5.294, 3.544, 19.762], [7.87, 8.452, 19.598], [8.668, 7.727, 15.814], [5.062, 6.755, 19.816], [10.178, 10.46, 21.601], [3.82, 8.4, 21.651], [6.299, 9.942, 20.204], [4.276, 3.529, 17.999], [6.104, 0.667, 23.94], [1.824, 4.74, 19.766], [9.651, 8.418, 18.318], [3.911, 9.79, 18.936], [5.763, 5.014, 17.557], [3.384, 7.767, 19.486], [7.691, 9.422, 16.005], [7.823, 3.526, 19.502], [7.852, 4.923, 23.048], [4.237, 3.904, 15.829], [6.384, 1.548, 21.636], [1.811, 6.86, 20.348], [1.003, 10.462, 19.811], [6.614, 3.362, 23.531], [9.245, 6.656, 23.06], [3.77, 1.55, 21.687], [3.971, 6.638, 23.571], [6.563, 5.196, 19.39], [2.646, 1.746, 23.333], [2.741, 2.778, 19.242], [3.805, 1.471, 17.26], [1.696, 3.847, 13.612], [8.035, 4.652, 13.187], [3.822, 6.803, 15.886], [7.261, 4.567, 14.824], [8.924, 4.23, 15.602], [9.757, 8.841, 13.553], [4.38, 2.494, 12.683], [6.222, 1.324, 18.35], [4.7, 10.617, 13.827], [5.632, 10.165, 18.416], [9.89, 2.956, 16.453], [7.499, 4.057, 11.664], [1.168, 7.518, 15.396], [3.176, 5.13, 18.409], [4.028, 10.813, 15.598], [0.302, 5.33, 18.485], [10.492, 1.391, 15.949], [3.503, 3.497, 14.037], [10.126, 7.044, 14.1], [9.424, 3.697, 13.864], [4.628, 5.114, 13.669], [5.072, 7.052, 12.728], [5.96, 7.264, 14.348]]}, "run_times": ["melt and quench of 2 cells with the learned potential PET-MAD, 64 runs (168 atoms): 2,241 to 5,120 s each on 4 vCPUs (AMD EPYC, Intel Xeon).", "r²SCAN relaxation, 128 runs (168 atoms): 85 to 1,260 s each on 16 vCPUs (AMD EPYC, Intel Xeon).", "HSE06 single point, 3 runs (168 atoms): 426 to 1,190 s each on 16 vCPUs (AMD EPYC, Intel Xeon)."]}